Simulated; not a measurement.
{"formula": "Ta2RuTe4", "space_group": "P-1", "property": "relaxed structure and formation energy", "method": {"name": "r²SCAN+rVV10", "program": "dft"}, "notes": ["A learned potential took the relaxation's first steps, and DFT finished it. No distortion of lower symmetry was looked for, except any that an order of spins or orbitals brings, so the crystal may be unstable against one.", "The values with spin–orbit coupling rest on a further run, with no atom moved. All the others leave it out.", "The hull is built from a list of measured and predicted phases of these elements, in the same method. Most of those were relaxed by a learned potential and then loosely by DFT, which in a few left the potential's cell as it was.", "In our tests the cohesive energies of 22 transition metals missed by 0.4 eV per atom on average, and a compound carries its elements' errors in proportion.", "The states at the Fermi level are averaged over about 0.1 eV.", "A label such as Ta1 counts that element's sites, in the structure's order.", "The formation energy is relative to hcp Ru, bcc Ta and trigonal Te.", "Our list of phases has no other structure of this formula, so none was compared."], "structure": {"cell": {"a": 7.165, "b": 7.159, "c": 7.203, "alpha": 93.76, "beta": 93.81, "gamma": 92.27}, "sites": [["Ru", "2i", 0.0455, 0.4085, 0.251], ["Ta", "2i", 0.0812, 0.77, 0.4555], ["Ta", "2i", 0.2721, 0.4668, 0.5917], ["Te", "2i", 0.1189, 0.2849, 0.8875], ["Te", "2i", 0.2485, 0.1212, 0.3899], ["Te", "2i", 0.2836, 0.7989, 0.8015], ["Te", "2i", 0.3681, 0.6165, 0.2592]], "relaxed_in": "r²SCAN+rVV10", "before_relaxation": {"source": "a guess, made by putting other elements into another crystal's structure, and relaxing or resizing it with learned potentials", "space_group": "P-1", "cell": {"a": 7.268, "b": 7.29, "c": 7.29, "alpha": 93.32, "beta": 93.48, "gamma": 93.69}, "sites": [["Ru", "2i", 0.0444, 0.4157, 0.2597], ["Ta", "2i", 0.082, 0.7644, 0.4484], ["Ta", "2i", 0.2659, 0.4646, 0.5909], ["Te", "2i", 0.1195, 0.2922, 0.8913], ["Te", "2i", 0.2355, 0.1285, 0.3786], ["Te", "2i", 0.2761, 0.7983, 0.7931], ["Te", "2i", 0.3708, 0.6201, 0.2635]]}}, "values": {"formation_energy_eV_per_atom": -0.413, "energy_above_hull_meV_per_atom": 11, "cohesive_energy_eV_per_atom": 5.18, "band_gap_eV": 0.0, "states_at_fermi_level_per_eV_per_atom": 0.42, "unenhanced_sommerfeld_coefficient_mJ_per_K2_per_mol_of_atoms": 0.99, "density_g_per_cm3": 8.8, "volume_Å3_per_atom": 26.25, "magnetic_order": "none", "formation_energy_with_spin_orbit_eV_per_atom": -0.41, "band_gap_with_spin_orbit_eV": 0.0, "states_at_fermi_level_with_spin_orbit_per_eV_per_atom": 0.42, "dimensions_of_bonding": 3, "is_polar": false, "nearest_neighbours_Å": {"Ru–Te": 2.69, "Ru–Ta": 2.73}, "neighbours": {"Ru": "5 Te at 2.69 to 2.80 Å and 4 Ta at 2.73 to 2.89 Å", "Ta1 and Ta2": "2 Ru at 2.73 to 2.89 Å, 5 Te at 2.73 to 2.83 Å and 3 Ta (2 at 2.81 to 2.98 and 1 at 3.57 to 3.63 Å)", "Te1": "2 Ru at 2.75 and 2.80 Å and 2 Ta at 2.77 and 2.83 Å", "Te2 and Te4": "1 Ru at 2.69 to 2.77 Å and 3 Ta at 2.78 to 2.83 Å", "Te3": "1 Ru at 2.73 Å and 2 Ta at 2.73 and 2.79 Å"}, "shortest_distances_of_other_pairs_Å": {"Ru–Ru": 3.84}, "lowest_mixture_of_other_formulas": [{"formula": "TaTe2", "space_group": "C2/m", "share_of_atoms": 0.643, "formation_energy_eV_per_atom": -0.428, "structure_is_from": "the Materials Project"}, {"formula": "RuTe2", "space_group": "Pnnm", "share_of_atoms": 0.214, "formation_energy_eV_per_atom": -0.413, "structure_is_from": "the Materials Project"}, {"formula": "TaRu", "space_group": "P2/m", "share_of_atoms": 0.143, "formation_energy_eV_per_atom": -0.425, "structure_is_from": "our own calculations"}], "energy_above_that_mixture_meV_per_atom": 11}, "notes_on_the_results": {"notes": ["Through its 5 Te, Ru shares edges with 1 Ru and 4 Ta, and corners with 4 Ta. Through its 5 Te, each Ta shares edges with 2 Ru and 3 Ta, and corners with 2 Ru and 2 Ta (Ta–Te–Ta 127 to 133°).", "No lower state came from starting with parallel or opposed spins. The first, coarse run had moments, which died in the relaxation."], "on_the_method": {"known_error": "On compounds with a large volume per atom in our tests, it missed measured formation enthalpies by 0.06 eV per atom and volumes by 1.7% on average. Its competing phases and elements may have used any of our builds. Put on one zero, their energies agreed within 0.13 meV per atom in nine of ten, but about one magnetic run in fifty ended in another state."}}, "run_times": {"relaxation_and_ground_state": ["The learned potential PET-MAD, first guess at the structure, which DFT may not use (14 atoms): 12 s on 4 vCPUs (AMD EPYC).", "r²SCAN+rVV10 single point, 13 runs: from 9 s (14 atoms, 90 k-points, light settings) to 47 s (28 atoms, 48 k-points, spin-polarised, light settings) on 16 vCPUs (AMD EPYC), summing to 4.7 min.", "r²SCAN+rVV10 relaxation, 2 runs (14 atoms, 120 k-points, spin-polarised, 10 steps): 1.9 to 2.0 min each on 16 vCPUs (AMD EPYC).", "r²SCAN+rVV10 single point with band energies (14 atoms, 128 k-points, bands at 343 k-points): 40 s on 16 vCPUs (AMD EPYC).", "r²SCAN+rVV10 single point with density of states (14 atoms, 54 k-points, 432-point k-mesh for the density of states): 17 s on 16 vCPUs (AMD EPYC).", "r²SCAN+rVV10+SOC single point with density of states (14 atoms, 54 k-points, 432-point k-mesh for the density of states): 1.8 min on 16 vCPUs (AMD EPYC).", "Together these used 3.0 vCPU-hours."]}}